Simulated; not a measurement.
{"formula": "Bi3SBr7", "space_group": "P3m1", "property": "band gap", "method": {"name": "HSE06, without phonons or spin–orbit coupling, but for the values that name the coupling", "program": "dft", "known_error": "In our tests on 56 compounds of Tl, Pb or Bi, HSE06 without spin–orbit coupling missed the measured gap by 0.5 eV on average, and was usually too wide."}, "notes": ["The change that spin–orbit coupling makes to the gap is from HSE06 made self-consistent with it.", "In our tests on 16 gaps under 4 eV, HSE06 with the coupling was 0.2 eV narrower than measured on average, and it can be 1 eV narrower in an ionic crystal."], "structure": {"cell": {"a": 8.17, "c": 6.344}, "sites": [["Bi", "3d", 0.1607, 0.8393, 0], ["S", "1a", 0, 0, 0.2295], ["Br", "1b", "1/3", "2/3", 0.7147], ["Br", "3d", 0.5029, 0.4971, 0.2502], ["Br", "3d", 0.8343, 0.1657, 0.7298]], "relaxed_in": "r²SCAN+rVV10", "starting_structure": "a calculated one, made by putting other elements into a structure from the Materials Project or the Crystallography Open Database and relaxing it with the learned potential PET-OMat"}, "values": {"band_gap_eV": 2.98, "gap_type": "indirect", "valence_top_at": "K", "conduction_bottom_at": "A", "least_direct_gap_eV": 3.13, "least_direct_gap_at": "A", "band_gap_with_spin_orbit_eV": 2.17, "least_direct_gap_with_spin_orbit_eV": 2.3}, "ground_state": {"method": "r²SCAN+rVV10", "program": "dft", "energy_above_hull_meV_per_atom": 15, "band_gap_eV": 2.56, "band_gap_with_spin_orbit_eV": 1.79, "magnetic_order": "none"}, "run_times": {"this_property": ["HSE06 single point with band energies, 2 runs (11 atoms, bands at 4 k-points): 21 s (36 k-points) and 28 s (12 k-points) on 16 vCPUs.", "HSE06+SOC single point with band energies (11 atoms, 12 k-points, bands at 4 k-points): 4.3 min on 16 vCPUs (Intel Xeon).", "Together these used 82 vCPU-minutes."]}}